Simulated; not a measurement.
{"formula": "KEuSiS4", "space_group": "P2_1", "property": "relaxed structure and ground state", "method": {"name": "HSEsol", "program": "dft", "in_general": "The crystal is relaxed with density functional theory in a plane-wave PAW code, using HSEsol, a hybrid of PBEsol with a quarter of exact exchange at short range, with spin. DFT starts from a learned potential's guess (PET-MAD or PET-OMat) where that lies near the starting structure, and from the starting structure too where the guess goes far. A few collinear magnetic orders are tried wherever a moment survives, and the relaxation keeps the starting symmetry unless such an order lowers it. All this is at 0 K, for perfectly ordered crystals, without zero-point energy, spin–orbit coupling, a Hubbard U or long-range dispersion forces. Here r²SCAN relaxes each crystal first and searches its magnetic orders. HSEsol then relaxes it again on a coarser k-mesh, and its energy is corrected to the usual mesh by the change that r²SCAN shows between the two. In HSE06, where we tested it, that leaves an error of about 2 meV per atom in an insulator, and up to 20 in a metal. Where both functionals give a crystal no moments and a gap of over 0.15 eV, and r²SCAN shows that the coarser mesh displaces its structure, that is corrected in the same way.", "caveats": ["HSEsol keeps HSE06's screening length, which HSE06's authors chose partly by its agreement with 13 solids' measured band gaps, and this crystal may have been among them."]}, "notes": ["Eu's 4f electrons are in the valence. Functionals often place such levels poorly, and we haven't tested HSEsol on them."], "caution": "Some of these results are doubtful; see the notes after them.", "structure": {"cell": {"a": 6.449, "b": 6.59, "c": 8.543, "beta": 107.19}, "sites": [["K", "2a", 0.2319, 0, 0.4348], ["Eu", "2a", 0.2676, 0.0264, 0.9466], ["Si", "2a", 0.2792, 0.4832, 0.1768], ["S", "2a", 0.0821, 0.4303, 0.934], ["S", "2a", 0.0842, 0.4799, 0.3336], ["S", "2a", 0.4818, 0.7524, 0.7761], ["S", "2a", 0.4692, 0.75, 0.2036]], "relaxed_in": "HSEsol", "starting_structure": "a measured one from the Crystallography Open Database", "before_relaxation": {"space_group": "P2_1", "cell": {"a": 6.426, "b": 6.582, "c": 8.566, "beta": 107.83}, "sites": [["K", "2a", 0.2251, 0, 0.434], ["Eu", "2a", 0.2701, 0.02, 0.9493], ["Si", "2a", 0.2835, 0.4871, 0.18], ["S", "2a", 0.0858, 0.441, 0.9343], ["S", "2a", 0.0884, 0.4863, 0.3355], ["S", "2a", 0.4795, 0.751, 0.7733], ["S", "2a", 0.4811, 0.7504, 0.2095]]}}, "values": {"volume_Å3_per_atom": 24.78, "density_g_per_cm3": 3.33, "formation_energy_eV_per_atom": -1.41, "band_gap_eV": 1.09, "least_direct_gap_eV": 1.11, "magnetic_order": "ferromagnetic", "net_spin_moment_μB_per_formula_unit": 6.0, "largest_atomic_spin_moment_μB": 6.13}, "measured": ["Measured at 170 K: a = 6.426 Å, b = 6.582 Å, c = 8.566 Å and β = 107.83° (Evenson and Dorhout, Inorganic Chemistry, 2001; COD 4319634). The relaxed volume is 0.6% larger. In the measured cell, the relaxed fractional coordinates put every atom within 0.08 Å of its measured place."], "notes_on_the_results": {"notes": ["Relaxed KEuSiS₄: space group P2_1, 14 atoms in the primitive cell, 24.78 Å³ per atom, 3.33 g/cm³", "Neighbours: K has 8 S at 3.24 to 3.59 Å [1 more S at 4.27 Å]. Eu has 7 S at 2.79 to 2.91 Å. Si has 4 S (1 at 2.09 and 3 at 2.12 Å) [SiS₄ tetrahedron, angles 102 to 114°]. S1 has 1 Si at 2.12 Å, 2 Eu at 2.81 and 2.91 Å and 1 K at 3.24 Å. S2 has 1 Si at 2.09 Å, 1 Eu at 2.79 Å and 3 K (1 at 3.24, 1 at 3.34 and 1 at 3.59 Å). S3 and S4 have 1 Si at 2.12 Å, 2 Eu at 2.83 to 2.91 Å and 2 K at 3.28 to 3.53 Å. The shortest Eu–Si distance is 3.38 Å and K–Si 3.84 Å.", "Formation energy: −1.410 eV per atom, from bcc K (space group Im-3m), distorted bcc Eu (space group Cmme, antiferromagnetic in the lowest state that our search found in HSEsol), Si (space group Fd-3m) and orthorhombic S₈ (space group Fddd).", "A moment of about 6 μB marks Eu as trivalent, or nearly so. The real trivalent ion has no moment in its ground state, since its orbital moment, which is left out here, cancels its spin. Functionals also tend to put its one empty majority-spin 4f level too low, which can make a gap far too narrow.", "Magnetism: ferromagnetic, with a net moment of 6.00 μB per formula unit (μ₀M = 0.403 T). The moments within atomic spheres, whose radii are about 0.4 of each atom's shortest bond and so grow with it, are Eu 6.13, S1 −0.03, S3 −0.03, S4 −0.04 μB. r²SCAN's lowest order has no gap, so the orders were also searched in r²SCAN with a U, and its best with opposed spins was then relaxed in HSEsol, as were parallel spins. In HSEsol it lies 0.2 meV per Eu below them, which is too little to rank them. In r²SCAN itself, the best order with opposed spins lies within 0.1 meV per Eu of parallel spins.", "HSEsol began from r²SCAN's result, and ran on a coarser k-mesh. r²SCAN makes this crystal a metal, unlike HSEsol, so it can't correct the energy for that mesh, which may leave it off by a few meV per atom.", "r²SCAN had relaxed the crystal to 25.85 Å³ per atom.", "The first relaxation, in r²SCAN, ended with no gap, so HSEsol was also started from the starting structure. That start ended within 4 meV per atom of the first, which is too near to rank them on these k-meshes. The first one's result is given.", "Band gap (HSEsol): 1.09 eV, indirect, from Γ to a point near k = (0, 0.29, 0.5). Both edges belong to the majority spin. The least direct gap within one spin is 1.11 eV, at the zone-boundary point k = (0, 0, 0.5). Here k is in the reciprocal axes of the conventional cell. On this structure r²SCAN has no gap."], "on_the_method": {"caveats": ["A moment of about 6 μB marks Eu as trivalent, or nearly so. The real trivalent ion has no moment in its ground state, since its orbital moment, which is left out here, cancels its spin. Functionals also tend to put its one empty majority-spin 4f level too low, which can make a gap far too narrow."]}}, "run_times": {"this_calculation": ["r²SCAN single point, 4 runs (14 atoms, spin-polarised): from 20 s (30 k-points) to 32 s (24 k-points) on 4 vCPUs, summing to 1.7 min.", "r²SCAN single point, 40 runs (spin-polarised): from 10 s (14 atoms, 96 k-points, light settings) to 4.0 min (28 atoms, 140 k-points) on 16 vCPUs, summing to 27 min.", "r²SCAN relaxation (14 atoms, 120 k-points, spin-polarised, 6 steps): 73 s on 16 vCPUs (Intel Xeon).", "r²SCAN+U single point, 12 runs (14 atoms, spin-polarised): from 16 s to 35 s (both of those: 36 k-points, light settings) on 4 vCPUs, summing to 4.9 min.", "r²SCAN+U single point, 29 runs (spin-polarised): from 7 s (14 atoms, 36 k-points, light settings) to 67 s (28 atoms, 63 k-points) on 16 vCPUs, summing to 8.6 min.", "r²SCAN+U search for the lowest filling of the orbitals, 2 runs (14 atoms, 12 k-points, spin-polarised, light settings): 2.0 to 3.0 min each on 4 vCPUs.", "r²SCAN+U search for the lowest filling of the orbitals, 2 runs (28 atoms, 9 k-points, spin-polarised, light settings): 36 s to 1.8 min each on 16 vCPUs.", "HSEsol single point, 12 runs (spin-polarised): from 9.5 min (14 atoms, 48 k-points) to 58 min (28 atoms, 24 k-points) on 32 vCPUs, summing to 6.6 h.", "PBEsol+U single point, 6 runs (spin-polarised): from 28 s (14 atoms, 12 k-points) to 1.7 min (28 atoms, 9 k-points) on 4 vCPUs (Intel Xeon), summing to 6.5 min.", "PBEsol+U search for the lowest filling of the orbitals, 6 runs (spin-polarised, light settings): from 98 s (14 atoms, 12 k-points) to 17 min (28 atoms, 9 k-points) on 4 vCPUs, summing to 52 min.", "HSEsol relaxation, 6 runs (spin-polarised): from 43 min (14 atoms, 48 k-points, 7 steps) to 4.2 h (28 atoms, 24 k-points, 7 steps) on 32 vCPUs, summing to 15 h.", "PBEsol+U single point, 6 runs (spin-polarised): from 9 s (14 atoms, 12 k-points) to 40 s (28 atoms, 9 k-points) on 4 vCPUs (AMD EPYC), summing to 2.1 min.", "r²SCAN single point with band energies, 3 runs (14 atoms, 270 k-points, spin-polarised): from 27 s (bands at 27 k-points) to 62 s (bands at 218 k-points) on 16 vCPUs (AMD EPYC), summing to 1.9 min.", "HSEsol single point with band energies (14 atoms, 54 k-points, bands at 4 k-points, spin-polarised): 14 min on 16 vCPUs (AMD EPYC).", "Together these used 719 vCPU-hours."]}}